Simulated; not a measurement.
{"material": "amorphous SiO₂/largely crystalline HfO₂ with an oxide layer of 75% La and 25% Al", "family": "dipole layers between amorphous silica and largely crystalline hafnia", "design": {"dopant": "La", "codopant": "Al", "share": 25}, "added_cations_1e14_per_cm2": {"Al": 1.81, "La": 5.44}, "method": "Learned potentials made this structure. NEP89 quenched the two films, and PET-MAD relaxed them, and then, with every mass set to 25 u, melted the middle of the stack at 5000 K, held it at 3200 K for 4.5 ps, cooled it to 1400 K in 9 ps and then to 100 K, and relaxed it. r²SCAN at 500 eV (PAW, Γ point, dipole correction) then relaxed it for up to 12 steps, towards 0.12 eV/Å. Atoms tagged 0 stayed where the potentials put them, and those tagged 2 moved as one body. The undoped stacks' and crystalline oxides' values were calculated beforehand in the DFT code, with the same PAW files. A threshold shift is the vacuum step of a blank, which is the same stack with a layer of HfO₂, less this stack's.", "check_against_measurements": "This method missed its check: for six elements, differences between mean shifts were 0.32 V off, where 0.25 was allowed and predicting no change gives 0.44. That supports a large change's direction, and not its size. The other quantities are unchecked. Measured with Al alone, in other stacks: +40 mV for each 10¹⁴/cm² (Suarez-Segovia et al., IEEE Electron Device Letters), and +0.12 V for 0.56 nm of its oxide (Zheng et al., IEEE Transactions on Electron Devices, 2022).", "limits": "There is no silicon channel, gate metal or fixed charge, and the layer was put at the interface by hand. The potentials have no explicit long-range electrostatics. PET-MAD's energies favour large dipoles more than r²SCAN's do, so it probably exaggerates differences between layers. The slab's free faces can set its gap. The melt's height is fixed by an assumed volume for each oxide, which the added thickness mostly repeats.", "note": "This is one small glass. Its step scatters from glass to glass by 0.6 to 1.2 V, depending on the layer, so only the mean of many is a prediction. A state's shares are as the DFT code divides it among the atoms, and another division would give other shares.", "zero_of_the_shifts": "The blank only adds HfO₂ to HfO₂, which should shift nothing, yet its vacuum step lies 0.26 ± 0.05 V from that of the stack with no layer, for an unknown cause. So the zero of these shifts is unsure by about that much, and those from the blank were mostly more negative than the measured ones.", "threshold_shift_of_all_cells_V": {"mean": -0.486, "standard_error": 0.073, "cells": 128, "mean_from_the_stack_with_no_layer": -0.221}, "r2SCAN": {"vacuum_step_hafnia_less_silica_eV": -0.266, "slab_gap_eV": 4.185, "highest_filled_state_shares": {"O": 0.95, "Si": 0.0, "Hf": 0.04, "La": 0.0, "Al": 0.0}, "lowest_empty_state_shares": {"O": 0.36, "Si": 0.02, "Hf": 0.33, "La": 0.29, "Al": 0.0}, "threshold_shift_V": -1.323, "largest_force_left_eV_per_angstrom": 0.089, "dopants": {"Al": {"effective_coordination_number": 4.34, "oxygen_bond_angstrom": 1.814, "share_of_its_oxygens_on_Si": 0.5, "share_of_its_oxygens_on_Hf": 0.62}, "La": {"effective_coordination_number": 5.0, "oxygen_bond_angstrom": 2.407, "share_of_its_oxygens_on_Si": 0.41, "share_of_its_oxygens_on_Hf": 0.72}}, "Si_O_Si_bridges": 42, "oxygens_on_one_Si": 12, "O_O_bonds": 0}, "structure_from_the_learned_potentials": {"cell_angstrom": [10.5, 10.5, 29.0], "elements": "O Si O O Si O O O O O O O Si Si O O Si Si O O Si O O O O O O Si Si O Si Si O Si Si Si O Si O O O Si Si O O O O O Si Si O O Si Si O O O O O O Si O O O O Si O O O O Si O O O O Hf O O Hf O O O O O O O Hf O O O O O O Hf O O O O Hf O O O Hf Hf O O Hf Hf O O O O O O O O Hf O Hf O Hf Hf O Hf O Hf O Hf O Hf Hf O Hf O O Hf O Hf Hf O O Hf O Hf O La O Al O La O Al La La O O La O La O O O O O", "tags": "11101010001001110000010010011111101100010101111100010010000101001011001012222211221111222121212211221211112221111112122212222121211121212221121111111111111111111111", "positions_angstrom": [[2.916, 5.567, 10.041], [1.372, 7.595, 15.682], [8.683, 0.863, 12.246], [10.174, 3.996, 5.102], [7.45, 0.837, 11.233], [6.128, 1.006, 5.58], [6.987, 9.806, 10.984], [4.032, 7.667, 8.203], [0.287, 7.834, 7.418], [8.171, 8.088, 7.767], [8.384, 9.105, 13.717], [9.475, 1.37, 5.493], [5.433, 10.312, 6.474], [3.323, 4.115, 9.424], [9.967, 8.576, 9.744], [0.702, 6.601, 11.094], [9.619, 8.668, 8.167], [2.504, 10.096, 6.735], [2.319, 4.42, 5.48], [2.261, 8.677, 5.933], [0.765, 8.012, 5.873], [6.848, 7.281, 9.808], [1.303, 0.606, 6.363], [10.314, 9.224, 5.262], [6.267, 7.83, 12.388], [5.412, 8.695, 6.156], [7.575, 3.194, 5.404], [2.104, 5.823, 11.452], [6.843, 8.62, 13.797], [4.535, 3.577, 10.402], [6.19, 8.392, 10.829], [9.986, 1.781, 12.69], [10.227, 4.165, 9.706], [4.936, 7.294, 6.899], [4.859, 2.091, 11.066], [0.862, 3.42, 10.593], [6.409, 2.52, 7.706], [6.594, 1.3, 8.767], [6.242, 6.45, 7.346], [2.091, 3.057, 9.604], [8.523, 5.543, 8.326], [0.622, 8.19, 10.814], [10.264, 0.127, 6.147], [7.882, 1.347, 9.722], [0.254, 2.127, 11.299], [5.623, 9.666, 14.097], [6.359, 1.927, 11.876], [3.017, 6.547, 12.55], [9.132, 2.937, 5.81], [0.816, 5.0, 5.734], [6.099, 10.469, 7.957], [1.525, 4.313, 11.824], [6.217, 2.586, 6.081], [9.75, 4.507, 8.199], [2.873, 7.449, 15.095], [9.269, 3.171, 7.414], [0.504, 5.069, 7.332], [4.152, 6.164, 6.022], [0.719, 6.55, 5.17], [4.651, 8.825, 10.369], [3.755, 4.588, 6.253], [3.71, 1.527, 11.998], [2.544, 9.824, 8.328], [3.454, 4.271, 7.817], [0.44, 8.986, 12.183], [7.463, 6.754, 8.339], [5.28, 1.265, 9.747], [10.003, 0.211, 15.878], [3.888, 0.28, 6.333], [4.923, 3.544, 5.754], [3.385, 8.723, 9.27], [9.679, 10.195, 7.609], [9.275, 0.597, 20.324], [2.679, 2.408, 21.878], [10.454, 2.4, 22.073], [4.084, 7.65, 22.368], [2.712, 0.651, 23.829], [7.963, 0.652, 23.83], [2.504, 3.908, 17.108], [2.654, 2.697, 18.743], [10.447, 5.897, 22.077], [7.957, 4.151, 23.844], [0.541, 3.773, 17.57], [8.966, 3.981, 20.139], [0.807, 8.774, 14.68], [6.691, 0.379, 19.681], [9.33, 4.147, 22.369], [2.708, 4.149, 23.839], [0.273, 0.645, 23.888], [4.522, 4.044, 17.676], [2.671, 5.894, 21.881], [6.478, 2.895, 18.604], [7.921, 5.894, 21.883], [8.375, 5.905, 19.718], [7.93, 2.41, 21.883], [10.454, 9.395, 22.069], [5.26, 9.114, 17.138], [0.432, 6.284, 15.726], [1.421, 2.399, 23.461], [7.96, 7.648, 23.834], [2.592, 5.786, 18.277], [5.519, 7.654, 23.898], [6.81, 7.866, 17.076], [1.379, 0.061, 16.471], [6.114, 4.487, 15.296], [2.972, 4.369, 15.193], [4.084, 4.151, 22.368], [6.672, 2.403, 23.465], [5.2, 9.399, 22.077], [3.089, 10.369, 15.115], [8.965, 1.644, 18.114], [8.026, 6.209, 17.54], [9.22, 7.749, 20.251], [4.26, 4.204, 20.28], [4.631, 0.878, 17.779], [0.269, 7.648, 23.893], [6.542, 4.565, 17.275], [5.523, 0.651, 23.891], [9.335, 7.646, 22.365], [5.516, 4.151, 23.897], [8.165, 9.434, 19.716], [4.089, 0.653, 22.365], [2.708, 7.648, 23.836], [6.667, 5.9, 23.469], [5.205, 2.404, 22.076], [7.906, 2.153, 19.696], [5.197, 5.902, 22.082], [5.005, 9.71, 19.125], [2.678, 9.398, 21.88], [4.452, 5.867, 19.12], [9.828, 5.149, 16.943], [10.209, 6.014, 18.719], [1.42, 9.395, 23.461], [0.432, 0.721, 13.481], [7.93, 9.398, 21.881], [4.516, 2.417, 19.224], [0.266, 4.146, 23.895], [9.34, 0.647, 22.363], [6.67, 9.4, 23.463], [4.097, 0.655, 20.249], [6.577, 8.26, 19.258], [1.416, 5.895, 23.465], [3.953, 7.797, 19.814], [5.073, 0.343, 15.816], [8.326, 3.88, 16.467], [4.546, 5.948, 14.648], [1.245, 0.087, 18.422], [8.601, 0.442, 16.868], [4.924, 2.007, 14.781], [2.741, 2.322, 14.042], [1.444, 8.377, 17.104], [10.08, 9.607, 13.688], [7.308, 2.678, 14.508], [1.398, 7.55, 19.267], [9.447, 2.99, 13.554], [5.38, 6.391, 17.223], [2.908, 8.995, 13.223], [1.999, 1.996, 16.227], [0.693, 2.004, 19.399], [2.192, 8.481, 10.362], [7.13, 0.817, 15.964], [6.739, 7.555, 15.048], [8.312, 9.335, 17.657], [6.494, 5.402, 19.337]]}, "structure_after_r2SCAN": {"cell_angstrom": [10.5, 10.5, 29.0], "elements": "O Si O O Si O O O O O O O Si Si O O Si Si O O Si O O O O O O Si Si O Si Si O Si Si Si O Si O O O Si Si O O O O O Si Si O O Si Si O O O O O O Si O O O O Si O O O O Si O O O O Hf O O Hf O O O O O O O Hf O O O O O O Hf O O O O Hf O O O Hf Hf O O Hf Hf O O O O O O O O Hf O Hf O Hf Hf O Hf O Hf O Hf O Hf Hf O Hf O O Hf O Hf Hf O O Hf O Hf O La O Al O La O Al La La O O La O La O O O O O", "tags": "11101010001001110000010010011111101100010101111100010010000101001011001012222211221111222121212211221211112221111112122212222121211121212221121111111111111111111111", "positions_angstrom": [[2.816, 5.533, 9.986], [1.221, 7.534, 15.607], [8.615, 0.79, 12.24], [10.174, 3.996, 5.102], [7.384, 0.761, 11.224], [6.128, 1.006, 5.58], [6.912, 9.75, 10.94], [4.032, 7.667, 8.203], [0.287, 7.834, 7.418], [8.171, 8.088, 7.767], [8.188, 9.03, 13.606], [9.475, 1.37, 5.493], [5.433, 10.312, 6.474], [3.267, 4.08, 9.412], [9.898, 8.571, 9.741], [0.606, 6.577, 11.058], [9.619, 8.668, 8.167], [2.504, 10.096, 6.735], [2.319, 4.42, 5.48], [2.261, 8.677, 5.933], [0.765, 8.012, 5.873], [6.8, 7.253, 9.774], [1.303, 0.606, 6.363], [10.314, 9.224, 5.262], [6.163, 7.701, 12.286], [5.412, 8.695, 6.156], [7.575, 3.194, 5.404], [2.002, 5.793, 11.391], [6.671, 8.504, 13.685], [4.446, 3.541, 10.441], [6.111, 8.341, 10.784], [9.914, 1.74, 12.638], [10.188, 4.146, 9.703], [4.936, 7.294, 6.899], [4.77, 2.007, 11.015], [0.813, 3.361, 10.558], [6.409, 2.52, 7.706], [6.594, 1.3, 8.767], [6.242, 6.45, 7.346], [2.037, 3.014, 9.554], [8.523, 5.543, 8.326], [0.532, 8.177, 10.821], [10.264, 0.127, 6.147], [7.857, 1.319, 9.744], [0.198, 2.065, 11.246], [5.389, 9.494, 13.937], [6.262, 1.831, 11.842], [2.935, 6.531, 12.449], [9.132, 2.937, 5.81], [0.816, 5.0, 5.734], [6.099, 10.469, 7.957], [1.469, 4.268, 11.78], [6.217, 2.586, 6.081], [9.75, 4.507, 8.199], [2.709, 7.393, 15.003], [9.269, 3.171, 7.414], [0.504, 5.069, 7.332], [4.152, 6.164, 6.022], [0.719, 6.55, 5.17], [4.575, 8.806, 10.36], [3.755, 4.588, 6.253], [3.596, 1.358, 11.844], [2.544, 9.824, 8.328], [3.454, 4.271, 7.817], [0.312, 8.973, 12.174], [7.463, 6.754, 8.339], [5.234, 1.28, 9.667], [9.664, 0.029, 15.514], [3.888, 0.28, 6.333], [4.923, 3.544, 5.754], [3.328, 8.695, 9.267], [9.679, 10.195, 7.609], [8.918, 0.424, 20.061], [2.27, 2.225, 21.617], [10.044, 2.217, 21.812], [3.674, 7.466, 22.107], [2.302, 0.468, 23.568], [7.554, 0.469, 23.568], [2.22, 3.808, 16.855], [2.333, 2.545, 18.46], [10.038, 5.713, 21.816], [7.548, 3.968, 23.583], [0.248, 3.672, 17.297], [8.636, 3.777, 19.886], [0.656, 8.728, 14.621], [6.347, 0.211, 19.422], [8.921, 3.964, 22.108], [2.298, 3.965, 23.578], [-0.137, 0.462, 23.627], [4.22, 3.904, 17.454], [2.261, 5.711, 21.62], [6.14, 2.707, 18.333], [7.511, 5.711, 21.622], [8.059, 5.716, 19.485], [7.521, 2.227, 21.622], [10.044, 9.212, 21.808], [5.002, 8.98, 16.911], [0.26, 6.235, 15.624], [1.012, 2.216, 23.2], [7.551, 7.464, 23.573], [2.299, 5.62, 18.069], [5.109, 7.471, 23.637], [6.527, 7.712, 16.912], [1.101, 0.02, 16.184], [5.868, 4.358, 15.062], [2.766, 4.304, 14.971], [3.674, 3.968, 22.107], [6.263, 2.219, 23.204], [4.79, 9.216, 21.815], [2.887, 10.319, 14.95], [8.652, 1.5, 17.844], [7.739, 6.058, 17.351], [8.861, 7.57, 20.005], [3.902, 4.033, 20.033], [4.297, 0.725, 17.548], [-0.141, 7.465, 23.632], [6.241, 4.407, 17.05], [5.114, 0.468, 23.63], [8.926, 7.462, 22.104], [5.107, 3.968, 23.636], [7.834, 9.265, 19.492], [3.68, 0.469, 22.103], [2.299, 7.464, 23.575], [6.258, 5.717, 23.207], [4.795, 2.22, 21.814], [7.565, 1.974, 19.414], [4.787, 5.719, 21.821], [4.676, 9.558, 18.888], [2.268, 9.215, 21.619], [4.16, 5.697, 18.906], [9.552, 5.058, 16.712], [9.908, 5.816, 18.534], [1.01, 9.212, 23.2], [0.387, 0.697, 13.415], [7.52, 9.215, 21.62], [4.173, 2.25, 18.983], [-0.144, 3.963, 23.634], [8.931, 0.464, 22.102], [6.261, 9.216, 23.202], [3.727, 0.477, 19.992], [6.239, 8.098, 19.034], [1.007, 5.712, 23.204], [3.616, 7.607, 19.629], [4.855, 0.237, 15.624], [8.053, 3.755, 16.285], [4.356, 5.906, 14.471], [0.803, 0.142, 18.076], [8.34, 0.258, 16.634], [4.74, 1.891, 14.575], [2.577, 2.283, 13.824], [1.287, 8.328, 17.022], [9.868, 9.627, 13.753], [7.14, 2.586, 14.345], [1.115, 7.331, 19.13], [9.344, 2.964, 13.448], [5.092, 6.241, 17.001], [2.744, 8.974, 13.116], [1.695, 1.937, 15.927], [0.329, 1.991, 19.18], [2.101, 8.455, 10.326], [6.889, 0.676, 15.744], [6.575, 7.415, 14.903], [8.045, 9.173, 17.436], [6.182, 5.206, 19.103]]}, "run_times": ["melt and quench of 2 cells with the learned potential PET-MAD, 64 runs (164 atoms): 2,437 to 4,564 s each on 4 vCPUs (AMD EPYC, Intel Xeon).", "r²SCAN relaxation, 128 runs (164 atoms): 139 to 1,220 s each on 16 vCPUs (AMD EPYC, Intel Xeon).", "HSE06 single point, 4 runs (164 atoms): 522 to 1,167 s each on 16 vCPUs (AMD EPYC, Intel Xeon)."]}